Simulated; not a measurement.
{"formula": "Na3NiGa2O6", "space_group": "C2/m", "property": "band gap", "method": {"name": "HSE06, without phonons or spin–orbit coupling", "program": "dft", "known_error": "In our tests on 44 magnetic insulators of 3d metals, HSE06 missed the measured gap, mostly an edge of absorption, by 0.7 eV on average, and was usually too wide."}, "notes": ["Whether the gap is direct is judged in the zone of the magnetic cell, which is twice as large as the crystal's primitive cell and folds its bands.", "The remaining notes are on the crystal's structure and ground state.", "r²SCAN+U can choose the wrong magnetic order, or give one to a crystal that really has none."], "values": {"band_gap_eV": 2.33, "gap_type": "indirect", "least_direct_gap_eV": 2.39, "sizes_of_the_largest_moments_within_atomic_spheres_μB": {"Ni": 0.9}}, "structure": {"cell": {"a": 5.071, "b": 9.015, "c": 5.528, "beta": 107}, "sites": [["Na", "2a", 0, 0, 0], ["Na", "4g", 0, 0.3353, 0], ["Ni", "2d", 0, 0.5, 0.5], ["Ga", "4h", 0, 0.1699, 0.5], ["O", "4i", 0.2427, 0, 0.6899], ["O", "8j", 0.238, 0.3321, 0.7017]], "relaxed_in": "r²SCAN+U (U = 2.4 eV on Ni)", "starting_structure": "a calculated one from the Alexandria database"}, "ground_state": {"method": "r²SCAN+U", "program": "dft", "energy_above_hull_meV_per_atom": 18, "band_gap_eV": 0.86, "magnetic_order": "antiferromagnetic"}, "run_times": {"this_property": ["HSE06 single point with band energies (24 atoms, 32 k-points, bands at 7 k-points, spin-polarised): 63 s on 16 vCPUs (Intel Xeon)."]}}